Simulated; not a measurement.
{"formula": "Ca3Ag4Bi4", "space_group": "Immm", "property": "optical response and colour of a metal", "method": {"name": "r²SCAN+rVV10", "program": "dft", "known_error": "In our tests on 21 metals, its reflectance near 633 nm missed the measured one by 4 percentage points in the median, but by 19 to 28 in copper, TiN and AuAl₂, and in an earlier test by 38 in VN."}, "notes": ["The spectrum is that of independent particles, without local fields or spin–orbit coupling. The free electrons' damping isn't calculated, but taken as 0.1 eV. The transitions between bands are smeared by 0.1 eV, and their lifetimes, which would smooth peaks and dips, are left out.", "A reflectance is a flat surface's at normal incidence, and the colour is that of its mirror reflection in daylight. They and ε are means over polarisations. The film is free-standing and has that mean ε, and the sunlight is AM1.5G. The sphere is far smaller than the wavelength, and a value for a range is a mean over photon energy.", "r²SCAN+rVV10 puts the filled d bands of Ag too high, so any transitions from them begin too low, in a true metal by some tenths of an eV.", "The lowest plasmon is taken as the first energy at which ε₁ rises through zero with an ε₂ under 2, or under 5 if that zero is sharp. The strongest peak of energy loss can lie far higher. Over 8 eV ε₁ often grazes zero, so the plasmon can be many eV wide, and another zero could have counted. Its energy hasn't been tested against measurement."], "structure": {"cell": {"a": 4.772, "b": 7.628, "c": 15.781}, "sites": [["Ca", "2a", 0, 0, 0], ["Ca", "4j", 0.5, 0, 0.3727], ["Ag", "8l", 0, 0.3045, 0.3263], ["Bi", "4h", 0, 0.2067, 0.5], ["Bi", "4i", 0, 0, 0.217]], "relaxed_in": "r²SCAN+rVV10", "starting_structure": "a calculated one from the Alexandria database"}, "values": {"unscreened_plasma_energy_of_free_electrons_eV": 2.85, "least_unscreened_plasma_energy_over_polarisations_eV": 1.8, "polarisation_of_plasmon_and_onset": "along b", "lowest_plasmon_eV": 11.05, "interband_onset_eV": null, "reflectance_percent": {"450 nm": 52, "550 nm": 49, "633 nm": 46, "650 nm": 46}, "permittivity_at_633_nm": {"ε1": 12, "ε2": 18}, "interband_ε2": {"0.5 eV": 13, "0.75 eV": 7.9, "1 eV": 9.0, "1.25 eV": 12, "1.5 eV": 13, "2 eV": 18, "3 eV": 22, "5 eV": 5.3}, "colour_CIELAB": {"L*": 75, "a*": 0, "b*": -4, "C*": 4}, "sunlight_absorbed_by_an_opaque_piece_percent": 53, "daylight_through_a_10_nm_film_percent": 22, "width_of_hyperbolic_range_eV": 0.04, "absorption_of_a_small_sphere_in_water_um2_per_um3": {"400 to 700 nm": 9.7, "700 to 1350 nm": 4.1}, "mean_interband_ε2_from_800_to_2500_nm": 10}, "ground_state": {"method": "r²SCAN+rVV10", "program": "dft", "energy_above_hull_meV_per_atom": 59, "magnetic_order": "none"}, "notes_on_the_results": {"notes": ["The free electrons' plasma energy is 2.85 eV (2.9 along a, 3.5 along b and 1.8 along c). The plasmon is given for light polarised along b, where the crystal conducts best. That polarisation's ε₁ first rises through zero at 0.79 eV, but with an ε₂ of 8.8 that is too damped to count as a plasmon. The lowest zero that is sharp, or has little loss, is the plasmon at 11.05 eV.", "Up to 8 eV, the mean ε₂ of the transitions between bands has a local peak of 23 at 2.9 eV. For light polarised along b, the ε₂ of the transitions between bands is already over 1 at 0.3 eV, the lowest energy that is looked at, so no onset is given. A clear window, in which it stays under 1 just above the plasmon, is looked for only where the plasmon lies under 5 eV.", "At 633 nm, by axis, ε is 10 + 10i along a, 13 + 22i along b and 13 + 22i along c. Depending on the polarisation, it reflects 38% along a, 51% along b and 50% along c, a contrast of 13 points.", "Between 0.5 and 5 eV, a small sphere of it in water absorbs with its most prominent peak at 0.75 eV, where its cross-section for each volume is 6.3 μm² per μm³ and ε is −3.1 + 9.2i for the polarisation that absorbs most. By 5 eV that cross-section has risen further, to 92. The sphere's plasmon needs ε₁ near −3.5 and a small ε₂.", "From 0.36 eV to 0.79 eV, ε₁ is negative for one polarisation and positive for another, and that is the widest of several such stretches. But to count as hyperbolic it has to be larger in size than ε₂ in both, and no such range is 0.05 eV wide. Within that stretch it comes nearest at 0.64 eV, where ε is −9.4 + 11i along a, −13 + 13i along b and 13 + 13i along c."]}, "run_times": {"this_property": ["r²SCAN+rVV10 single point with independent-particle optics (11 atoms, 240 k-points, 120-point k-mesh for the optics, 178 bands, k·p interpolation between the k-points): 40 s on 16 vCPUs (AMD EPYC)."]}}